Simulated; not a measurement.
{"material": "Y₂In on 6H-SiC(000-1)", "family": "contacts to silicon carbide", "design": {"semiconductor": "6H-SiC", "face": "(000-1)", "contact": "Y2In"}, "name": "Y₂In on 6H-SiC(000-1)", "semiconductor": "6H-SiC", "semiconductor_face": "(000-1)", "contact": "Y2In", "contact_structure": "relaxed from COD 1539401", "contact_space_group": "P6_3/mmc", "spin": "none, so any magnetic order is left out", "terminating_element": null, "segregated_element": null, "method": "Periodic cells of alternating semiconductor and contact, each with two interfaces and its own orientation of the contact, which takes the strain. The learned potential PET-MAD chose each cell's endings and arrangement. Our DFT code then relaxed all but the semiconductor's middle in r²SCAN (PAW, 480 eV). A barrier joins r²SCAN's Fermi level to the bulk's HSE06 band edges through the electrostatic potential in that middle, with spin–orbit coupling in the valence edge. It is the named face's, and the interface energy is the mean of that face's and the opposite one's. The interface energy is against the bulk semiconductor and the strained contact, whose strain energy is the learned potential's, at the chemical potentials given, which are in the middle of any range that is left free, and against the pure element for any added atoms. That with no reservoir has each cell at the potentials that favour it least, of those that the two crystals allow. A relaxation has settled once its forces are under 0.12 eV/Å and the next step promises under 0.03 eV, or once they are under 0.35 eV/Å and two steps have gained under 0.03 eV.", "check_against_measurements": {"summary": "This method failed its comparison with measurements on such contacts. Against 8 published barriers of cleanly laid or reacted contacts on bare 6H-SiC, it was 0.39 eV off (root mean square), and 0.18 eV too high on average. Seven more, on oxygen-covered 3C-SiC, were 0.71 eV too low. Over all 15, the difference between two contacts was 0.51 eV off, which is worse than the 0.41 eV of predicting none, and had the right sign in only 12 of 23 pairs that differ by 0.2 eV or more. Most compounds, and interface energies, are unchecked. The calculated gaps are 0.11 to 0.14 eV under the measured ones in Hara's thesis (Kyoto University). So these values are this method's, and aren't known to be a real contact's.", "properties": {}}, "notes": ["with one cell, the barrier is that of the arrangement found, and another search could give a different one", "on this polar face the barrier is rough, as the potential's slope in the semiconductor's middle is followed in a straight line to the face", "every interface is clean and at 0 K; the search lets the outer 3 to 4 Å of each crystal mix, which for a reactive metal can take up most or all of the contact, as that may be only 11 Å thick", "the search is short and can miss the lowest arrangement, and the barriers have no image lowering or band bending", "the k-mesh is shifted to leave out the zone's centre, so states at a band's very edge aren't sampled; a negative barrier means that the Fermi level lies in the band, and its size is rough", "VASP supplied the band edges' small steps from the k-mesh to the true extrema, and the spin–orbit shift", "the search could add or remove outer atoms, so the element that meets the contact needn't be the one that usually ends this face"], "electron_barrier_eV": 2.09, "hole_barrier_eV": 0.82, "hse06_band_gap_eV": 2.91, "interface_energy_J_per_m2": 1.17, "interface_energy_with_no_reservoir_J_per_m2": 1.64, "values_are": "means over the cells", "cells_without_a_result": 0, "barrier_standard_error_eV": 0.27, "barrier_standard_error_is": "from the 0.27 eV by which such a contact's cells usually scatter", "chemical_potentials_against_the_elements_eV": {"Si": -0.36, "C": -0.36, "Y": -0.38, "In": -0.76}, "cells": [{"contact_face": "(0001)", "contact_strains_percent": [-1.1, -1.1], "area_angstrom2": 24.6, "formula": "C22In4Si25Y9", "electron_barrier_eV": 2.09, "hole_barrier_eV": 0.82, "interface_energy_J_per_m2": 1.17, "rough_electron_barrier_at_the_opposite_face_eV": 0.58, "k_mesh": [6, 6, 1], "largest_force_eV_per_angstrom": 0.096, "relaxation_settled": true, "thickest_mixed_layer_angstrom": 1.1, "contact_atoms": 13, "contact_atoms_over_3.6_angstrom_from_the_semiconductors": 6, "structure_from_the_learned_potential": {"lattice_angstrom": [[4.615, 2.664, 0.0], [-4.615, 2.664, 0.0], [-1.77, 0.717, 35.27]], "species": ["In", "Y", "Si", "Y", "C", "Si", "Si", "C", "C", "C", "Si", "Si", "Si", "Si", "C", "C", "C", "Si", "Si", "Si", "C", "C", "C", "Si", "Si", "Si", "C", "C", "C", "Si", "Si", "Si", "C", "C", "C", "Si", "Si", "Si", "C", "C", "C", "Si", "Si", "Si", "C", "C", "C", "Si", "Si", "Y", "Si", "Y", "In", "Y", "In", "Y", "Y", "In", "Y", "Y"], "cartesian_positions_angstrom": [[-0.674, 0.723, -12.683], [-2.115, 3.338, -11.924], [-0.43, 0.154, -10.028], [1.295, 3.124, -10.247], [-3.25, 3.264, -9.803], [-3.085, 3.468, -7.966], [-1.47, 0.867, -7.846], [1.543, 2.638, -7.376], [-1.547, 2.65, -7.255], [-4.592, 2.666, -7.164], [-0.061, 3.603, -7.844], [-1.541, 2.665, -5.349], [0.005, 0.003, -5.31], [1.537, 2.664, -5.386], [1.545, 0.9, -4.728], [-1.55, 0.888, -4.73], [0.005, 3.544, -4.73], [1.538, 0.888, -2.831], [-1.538, 0.888, -2.831], [0.0, 3.553, -2.831], [0.0, 1.776, -2.204], [1.538, 4.441, -2.204], [-1.538, 4.441, -2.204], [0.0, 1.776, -0.317], [1.538, 4.441, -0.317], [-1.538, 4.441, -0.317], [-1.538, 2.664, 0.307], [0.0, 0.0, 0.307], [1.538, 2.664, 0.307], [-1.538, 2.664, 2.2], [0.0, 0.0, 2.2], [1.538, 2.664, 2.2], [0.0, 1.776, 2.831], [1.538, 4.441, 2.831], [-1.538, 4.441, 2.831], [0.0, 1.77, 4.725], [1.537, 4.441, 4.723], [-1.539, 4.44, 4.722], [1.546, 0.889, 5.357], [-1.546, 0.888, 5.348], [-0.001, 3.544, 5.34], [-0.005, 3.583, 7.229], [-1.521, 0.87, 7.248], [1.517, 0.873, 7.264], [-0.004, -0.002, 7.816], [1.536, 2.666, 7.87], [-1.539, 2.658, 7.871], [-1.208, 2.495, 9.742], [1.239, 2.754, 9.757], [0.023, 5.308, 10.18], [-2.218, 3.984, 11.244], [2.19, 3.984, 12.377], [0.524, 1.338, 13.135], [-0.938, 4.022, 14.18], [2.212, 4.019, 16.067], [0.674, 1.351, 16.179], [-0.865, 4.017, 17.785], [0.679, 1.356, 19.527], [2.218, 4.014, 19.424], [-0.862, 4.033, 21.283]]}, "structure_relaxed_in_r2scan": {"lattice_angstrom": [[4.615, 2.664, 0.0], [-4.615, 2.664, 0.0], [-1.802, 0.671, 35.331]], "species": ["In", "Y", "Si", "Y", "C", "Si", "Si", "C", "C", "C", "Si", "Si", "Si", "Si", "C", "C", "C", "Si", "Si", "Si", "C", "C", "C", "Si", "Si", "Si", "C", "C", "C", "Si", "Si", "Si", "C", "C", "C", "Si", "Si", "Si", "C", "C", "C", "Si", "Si", "Si", "C", "C", "C", "Si", "Si", "Y", "Si", "Y", "In", "Y", "In", "Y", "Y", "In", "Y", "Y"], "cartesian_positions_angstrom": [[-0.622, 0.794, -12.746], [-2.033, 3.379, -11.856], [-0.418, 0.183, -10.108], [1.299, 3.101, -10.203], [-3.252, 3.255, -9.801], [-3.089, 3.467, -7.961], [-1.481, 0.869, -7.865], [1.535, 2.639, -7.35], [-1.554, 2.644, -7.252], [-4.605, 2.664, -7.173], [-0.068, 3.592, -7.854], [-1.545, 2.658, -5.351], [0.001, 0.0, -5.32], [1.534, 2.658, -5.384], [1.541, 0.893, -4.724], [-1.549, 0.884, -4.726], [0.0, 3.542, -4.729], [1.538, 0.888, -2.831], [-1.538, 0.888, -2.831], [0.0, 3.553, -2.831], [0.0, 1.776, -2.204], [1.538, 4.441, -2.204], [-1.538, 4.441, -2.204], [0.0, 1.776, -0.317], [1.538, 4.441, -0.317], [-1.538, 4.441, -0.317], [-1.538, 2.664, 0.307], [0.0, 0.0, 0.307], [1.538, 2.664, 0.307], [-1.538, 2.664, 2.2], [0.0, 0.0, 2.2], [1.538, 2.664, 2.2], [0.0, 1.776, 2.831], [1.538, 4.441, 2.831], [-1.538, 4.441, 2.831], [0.001, 1.773, 4.727], [1.538, 4.445, 4.725], [-1.539, 4.444, 4.724], [1.547, 0.893, 5.35], [-1.547, 0.894, 5.341], [-0.002, 3.547, 5.334], [-0.006, 3.587, 7.224], [-1.524, 0.881, 7.242], [1.517, 0.883, 7.258], [-0.008, 0.006, 7.808], [1.536, 2.674, 7.863], [-1.542, 2.665, 7.868], [-1.2, 2.514, 9.738], [1.237, 2.734, 9.745], [0.035, 5.309, 10.161], [-2.214, 3.987, 11.249], [2.195, 3.987, 12.356], [0.505, 1.334, 13.16], [-0.939, 4.016, 14.196], [2.221, 4.008, 16.073], [0.682, 1.337, 16.216], [-0.87, 4.011, 17.842], [0.69, 1.343, 19.593], [2.228, 4.003, 19.437], [-0.844, 4.029, 21.304]]}}], "notes_on_the_results": {"notes": ["the search could add or remove atoms at the chemical potentials given, as if from a reservoir, and the interface energy includes what that gained; had the two crystals been their only source, with pure elements left over, the same cells would give 1.64 J/m², or less if those elements reacted in turn"]}, "run_times": ["structure search with the learned potential PET-MAD (60 atoms): 313 s on 16 vCPUs (AMD EPYC).", "r²SCAN relaxation in our DFT code (60 atoms): 57 s on 16 vCPUs (Intel Xeon).", "r²SCAN single point in our DFT code (60 atoms): 117 s on 16 vCPUs (Intel Xeon)."]}